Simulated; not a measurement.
{"formula": "Cu6NbO8", "space_group": "I422", "property": "relaxed structure and formation energy", "method": {"name": "r²SCAN", "program": "dft", "known_error": "On oxides and halides in our tests, it missed measured formation enthalpies by 0.07 eV per atom and volumes by 1% on average. Its competing phases and elements may have used any of our builds. Put on one zero, their energies agreed within 0.13 meV per atom in nine of ten, but about one magnetic run in fifty ended in another state."}, "notes": ["A learned potential took the relaxation's first steps, and DFT finished it. No distortion of lower symmetry was looked for, except any that an order of spins or orbitals brings, so the crystal may be unstable against one.", "The hull is built from a list of measured and predicted phases of these elements, in the same method. Most of those were relaxed by a learned potential and then loosely by DFT, which in a few left the potential's cell as it was.", "In our tests the cohesive energies of 22 transition metals missed by 0.4 eV per atom on average, and a compound carries its elements' errors in proportion.", "The states at the Fermi level are averaged over about 0.1 eV.", "A label such as Cu1 counts that element's sites, in the structure's order.", "The formation energy is relative to fcc Cu, bcc Nb and O₂ molecules.", "r²SCAN binds monovalent Cu in oxides too weakly against divalent Cu and the metal, by about 0.1 eV for each Cu atom in our test against measurement. So it makes Cu₂O unstable against CuO and Cu, though the real one is stable.", "Without a U, r²SCAN can turn an insulating oxide or halide with moments into a metal.", "r²SCAN can give a metal moments that are too large, or that the real one lacks, and can choose the wrong order."], "values": {"formation_energy_eV_per_atom": -1.117, "energy_above_hull_meV_per_atom": 122, "cohesive_energy_eV_per_atom": 4.62, "band_gap_eV": 0.0, "states_at_fermi_level_per_eV_per_atom": 0.32, "unenhanced_sommerfeld_coefficient_mJ_per_K2_per_mol_of_atoms": 0.76, "density_g_per_cm3": 5.25, "volume_Å3_per_atom": 12.69, "magnetic_order": "antiferromagnetic", "kind_of_order_is_decided_in_this_method": true, "net_moment_μB_per_formula_unit": 0.0, "dimensions_of_bonding": 3, "is_polar": false, "nearest_neighbours_Å": {"Cu–O": 1.92, "Nb–O": 2.14}, "neighbours": {"Cu1": "4 O at 1.93 Å [CuO₄ square, angles 80 to 100°]", "Cu2": "4 O (2 at 1.92 and 2 at 1.95 Å) [CuO₄ square, angles 79 to 106°]", "Nb": "8 O at 2.14 Å [NbO₈ cube]", "O": "3 Cu (1 at 1.92, 1 at 1.93 and 1 at 1.95 Å) and 1 Nb at 2.14 Å"}, "shortest_distances_of_other_pairs_Å": {"Cu–Cu": 3.12, "Cu–Nb": 3.22}, "lowest_mixture_of_other_formulas": [{"formula": "CuO", "space_group": "C2/c", "share_of_atoms": 0.733, "formation_energy_eV_per_atom": -0.771, "structure_is_from": "the Materials Project"}, {"formula": "Nb2O5", "space_group": "C2/c", "share_of_atoms": 0.233, "formation_energy_eV_per_atom": -2.889, "structure_is_from": "the Materials Project"}, {"formula": "Cu", "share_of_atoms": 0.033}], "energy_above_that_mixture_meV_per_atom": 122}, "structure": {"cell": {"a": 6.44, "c": 9.182}, "sites": [["Cu", "4c", 0, 0.5, 0], ["Cu", "8j", 0.2686, 0.7686, 0.25], ["Nb", "2a", 0, 0, 0], ["O", "16k", 0.0228, 0.2711, 0.8658]], "relaxed_in": "r²SCAN", "before_relaxation": {"source": "a calculated one from the Alexandria database", "space_group": "Fm-3m", "cell": {"a": 9.249}, "sites": [["Cu", "24d", 0, 0.25, 0.25], ["Nb", "4a", 0, 0, 0], ["O", "32f", 0.1357, 0.1357, 0.1357]]}}, "notes_on_the_results": {"notes": ["The crystal's relaxation began in space group Fm-3m with 15 atoms in the primitive cell, and didn't keep that symmetry.", "Through its 4 O, each Cu shares edges with 2 Nb, and corners with 8 Cu (Cu–O–Cu 107 to 121°). Through its 8 O, Nb shares edges with 12 Cu.", "Another structure of this formula, one from the Materials Project in space group Fm-3m, lies 2 meV per atom above the crystal, which counts as a tie, and has nearly the same volume.", "Its Fermi level lies about 0.3 eV above a gap of about 0.3 eV, with 2 electrons between them for every 30 atoms."]}, "run_times": {"relaxation_and_ground_state": ["The learned potential PET-MAD, first guess at the structure, which DFT may not use (15 atoms): 11 s on 4 vCPUs (Intel Xeon).", "r²SCAN single point, 17 runs: from 4 s (15 atoms, 5×5×5 k-mesh, light settings) to 2.2 min (30 atoms, 108 k-points, spin-polarised, light settings) on 4 vCPUs, summing to 11 min.", "r²SCAN single point, 7 runs (30 atoms, spin-polarised): from 14 s (108 k-points, light settings) to 3.8 min (256 k-points) on 16 vCPUs, summing to 7.2 min.", "r²SCAN relaxation, 2 runs (spin-polarised, 5 steps): 80 s (15 atoms, 6×6×6 k-mesh) and 99 s (30 atoms, 96 k-points) on 4 vCPUs (AMD EPYC).", "r²SCAN relaxation, 4 runs (spin-polarised): from 26 s (15 atoms, 6×6×6 k-mesh, 5 steps) to 55 s (30 atoms, 96 k-points, 7 steps) on 16 vCPUs (AMD EPYC), summing to 2.9 min.", "r²SCAN single point with band energies (30 atoms, 256 k-points, bands at 76 k-points, spin-polarised): 73 s on 16 vCPUs (AMD EPYC).", "Together these used 3.9 vCPU-hours."]}}